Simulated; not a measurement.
{"formula": "Bi2W2O9", "space_group": "Pbcn", "property": "point defect", "of": {"defect": "W vacancy"}, "method": {"name": "r²SCAN supercell at one k-point, searched from several starting structures in PBEsol, corrected for its size, and set against HSE06's band edges", "program": "VASP 6.6.1, with our DFT code for the band edges and the permittivity, and pydefect 0.10.1 for the correction", "known_error": "This sort of defect wasn't checked systematically, but donors' levels deeper than 0.1 eV were 0.4 eV from measured ones on average, and anion vacancies' 0.6 eV; formation energies were 0.5 eV off for Schottky and Frenkel pairs, nearly all in halides, and a like calculation of neutral oxygen vacancies was 0.8 eV off."}, "notes": ["Charges from +4 to −6 were calculated, in a supercell of 208 atoms whose images lie 10.9 Å apart. There, at one mean-value k-point, away from Γ, VASP relaxed 109 defect structures with PBEsol, and then, with r²SCAN, the best at each charge that the defect held. A relaxation stops, often at its first step in the second functional, once it is predicted to gain under 4 meV more in the first or 8 meV in the second, and that gain is counted. One that runs out of steps may have up to 50 meV left. The size correction (after Kumagai and Oba) uses a static permittivity of 31 to 56 by axis."], "caution": "Some of these results are doubtful; see the notes after them.", "structure": {"cell": {"a": 23.836, "b": 5.436, "c": 5.458}, "sites": [["Bi", "8d", 0.1963, 0.2282, 0.1342], ["W", "8d", 0.0764, 0.2543, 0.6666], ["O", "4c", 0, 0.6911, 0.25], ["O", "8d", 0.0655, 0.0424, 0.4254], ["O", "8d", 0.0879, 0.4694, 0.9937], ["O", "8d", 0.1515, 0.1809, 0.7268], ["O", "8d", 0.2498, 0.012, 0.4141]], "relaxed_in": "r²SCAN", "starting_structure": "a measured one from the Crystallography Open Database"}, "values": {"host_band_gap_eV": 3.57, "stable_charges": null, "transition_levels": [{"charges": "+3/0", "above_valence_band_eV": null, "below_conduction_band_eV": null}, {"charges": "0/-1", "above_valence_band_eV": null, "below_conduction_band_eV": null}, {"charges": "-1/-2", "above_valence_band_eV": 1.55, "below_conduction_band_eV": 2.01}, {"charges": "-2/-3", "above_valence_band_eV": 2.1, "below_conduction_band_eV": 1.47}, {"charges": "-3/-4", "above_valence_band_eV": null, "below_conduction_band_eV": null}, {"charges": "-4/-6", "above_valence_band_eV": null, "below_conduction_band_eV": null}], "growth_for_these_energies": {"favours_the_defect": "most", "chemical_potentials_from_elements_at_0_K_eV": {"W": -6.01}, "in_equilibrium_with": ["O₂ gas at 1000 K and 1 bar", "solid Bi₂WO₆ from the Materials Project"]}, "opposite_growth": {"chemical_potentials_from_elements_at_0_K_eV": {"W": -1.91}, "in_equilibrium_with": ["elemental Bi", "solid W₉O₂₆ (structure by analogy)"], "adds_to_formation_energy_eV": 4.11}, "unpaired_electrons": {"+3": null, "0": 0, "-1": 1, "-2": 2, "-3": 1, "-4": 0, "-6": 0}, "capture_of_a_carrier": {"charge_before": -5, "captures": "electron", "zero_phonon_line_eV": 1.8, "relaxation_energy_eV": 1.1, "mean_phonon_energy_meV": 47, "huang_rhys_factor": 23.5, "classical_barrier_to_nonradiative_capture_eV": 0.11, "emission_peak_if_radiative_eV": 0.7, "emission_width_at_300_K_eV": 0.63}}, "ground_state": {"method": "r²SCAN", "program": "our DFT code", "energy_above_hull_meV_per_atom": 0, "magnetic_order": "none"}, "notes_on_the_results": {"notes": ["Aligned by the mean electrostatic potential, HSE06's valence-band top lies 0.51 eV below r²SCAN's, and its conduction-band bottom 0.33 eV above r²SCAN's, whose gap is 2.73 eV with the supercell's settings. These values leave out spin–orbit coupling, which narrows the ground state's gap by 0.09 eV. Unless it is said below, a deep level stays put while those edges move, so its depth changes by that edge's shift.", "At a charge of −6, its 5 nearest O (at first 1.77 to 2.15 Å away) move by 0.2 to 0.4 Å outwards. At a charge of −3, with one unpaired electron and 90% of the atoms' spin on two O, one O atom nearby moves 1.2 Å, and then has 1 O at 1.32 Å. At a charge of −2, with two unpaired electrons and 94% of the atoms' spin on two O, one O atom nearby moves 1.3 Å, and then has 1 O at 1.22 Å. At a charge of −1, with one unpaired electron and 92% of the atoms' spin on three O, one O atom nearby moves 1.8 Å, into the empty site, and then has 2 O at 1.36 Å. At a charge of +3, with one unpaired electron and 78% of the atoms' spin on three O, one O atom nearby moves 1.9 Å, into the empty site, and then has 2 O at 1.34 to 1.37 Å, while one other O atom moves 1.8 Å, and 5 atoms have between them formed 3 O–O bonds of 1.22 to 1.37 Å.", "At a charge of +4 it or the atoms near it can rearrange, but the best such structure that was found misses being stable by 0.75 eV where it comes nearest: one O atom nearby moves 2.7 Å, into the empty site, and then has 1 O at 1.27 Å, while one other O atom moves 1.9 Å away from the site, and 6 atoms have between them formed 3 O–O bonds of 1.27 to 1.44 Å.", "At a charge of −5 the defect can capture an electron from the conduction-band bottom, which frees 1.80 eV. The atoms then move, by 5.4 amu^½ Å in mass-weighted distance, and give 1.10 eV to phonons, so the emission peaks at 0.70 eV. Of that relaxation, 0.10 eV is the correction for the cell's size, mostly for the ions' polarisation beyond it. The motion and its forces are only those within the cell. By the forces that set off that motion, the phonons' mean energy is 47 meV, and so the Huang–Rhys factor is 23. That makes the band 0.54 eV wide at half its height in the cold, and 0.63 eV at 300 K. The two states' parabolas cross 0.11 eV up, which is the classical barrier to capture without light. Any error in HSE06's gap passes into these energies. This capture is at the level (−5/−6), 1.77 eV above the valence-band top and 1.80 eV below the conduction-band bottom. That isn't among the levels above, since the state at a charge of −5 misses being stable by 0.40 eV where it comes nearest. In that state, with one unpaired electron and 77% of the atoms' spin on one O, its 5 nearest O (at first 1.77 to 2.15 Å away) move by 0.2 to 0.4 Å outwards. Stiff modes rule the phonons' mean energy, so the Huang–Rhys factor is a lower bound. The electron is taken from its band's edge, though by this method it first traps itself in this crystal, by perhaps 0.19 eV, which would lower the zero-phonon line by as much. In our tests in GaN, this method's emission peaks were 0.15 to 0.9 eV too low.", "At a charge of −2 and −4 at least one starting structure didn't settle, or rearranged the whole cell, and is left out. It didn't settle on every site, so a lower one may have been missed. At a charge of −4 or above, the vacancy's holes can bond the anions around it in many ways. So further starting structures brought those anions together, or moved one towards the empty site. The most promising new structures, if any, were also relaxed in r²SCAN, and count where it finds them clearly lower. A still lower one isn't ruled out. The spin isn't settled, since with three unpaired electrons the charge of +3 lies only about 0.06 eV higher than with one. At a charge of −6 the correction for the cell's size is 1.5 eV. It takes the charge as a point, and hasn't been tested here at so high a charge, so what rests on that state is less sure than usual.", "The closed shell at a charge of 0 came out unstable beside a stable open one, from whose structure it wasn't started. So a lower form or spin of it may have been missed, and its energy and levels aren't settled. The closed shell at a charge of −4 came out unstable beside a stable open one, from whose structure it wasn't started. So a lower form or spin of it may have been missed, and its energy and levels aren't settled. That charge may be the lowest in mid-gap, so the energy there isn't settled.", "These numbers aren't settled, and are only for information. The charges that came out stable are +3, −1, −2, −3 and −6. With the Fermi level at the valence-band top, the formation energy came out at 7.59 eV at a charge of 0 and 14.28 eV at −4. Counted from the valence-band top, the runs put the level (+3/−1) at 1.33 eV and the level (−3/−6) at 2.16 eV. In mid-gap the formation energy came out at 6.26 eV.", "O₂ is taken as no richer than at 1000 K and 1 bar, and all else is at 0 K. With the Fermi level less than 0.50 eV below the conduction-band bottom its energy is below zero, so it would form until it had pushed the Fermi level back.", "Its structure at a charge of 0 and −4 isn't described here, and may differ by bonds that are broken or made. Each charge's spin was chosen at a k-point that splits degenerate levels, and in PBEsol unless another came close there, so a higher one may be the true one. Only the nearest neighbours are listed, so longer bonds may be left out. In such a compound of Bi and W, HSE06's gap may be too wide as well as too narrow, and the levels' depths err with it. The edges' error also passes into the formation energies of charged states, and of those with a shallow or localised carrier.", "The remaining notes are on the crystal's structure and ground state.", "The crystal's relaxation began in space group Pna2_1 with 52 atoms in the primitive cell, and ended within 0.03 Å of the higher symmetry of space group Pbcn.", "Without spin–orbit coupling, a wide gap in r²SCAN of an oxide of Bi is typically within about 10% of the measured edge of absorption."]}, "run_times": {"this_property": ["Our DFT code, r²SCAN single point (52 atoms, 18 k-points): 45 s on 4 vCPUs (AMD EPYC).", "Our DFT code, r²SCAN single point (52 atoms, 50 k-points): 35 s on 16 vCPUs (AMD EPYC).", "Our DFT code, HSE06 single point with band energies (52 atoms, 18 k-points, bands at 4 k-points): 6.8 min on 32 vCPUs (AMD EPYC).", "Our DFT code, r²SCAN single point with band energies (52 atoms, 30 k-points, bands at 4 k-points): 36 s on 16 vCPUs (AMD EPYC).", "Our DFT code, r²SCAN DFPT Γ-point phonons, permittivity and Born charges with their ground state (52 atoms, 24 k-points, further k-points of its own for the field's response): 12 min on 16 vCPUs (AMD EPYC).", "pydefect, finite-size charge corrections, 110 runs: 2 to 6 s each on 4 vCPUs, summing to 7.2 min.", "Its runs, timed or not, include those on the perfect crystal, and any on an element, but not those behind its hull of competing phases."]}}